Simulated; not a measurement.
{"formula": "PtRhO2", "space_group": "R-3m", "property": "Bader charges", "method": {"name": "r²SCAN, with Bader's analysis of the density", "program": "our DFT code", "known_error": "In our tests on over 100 crystals, our DFT code's and VASP's mean charges of an element differed by 0.01 e in the median, and by about 0.3 e at most, in perchlorates, where our DFT code's match a calculation with all the electrons."}, "notes": ["A Bader charge is not an oxidation state: in a salt it's usually smaller, and in an alloy it also counts how the atoms share the space.", "Our own script averages the atoms' charges, and gives any maximum of the density on a bond between two like atoms of a non-metal or metalloid to those atoms.", "Electrons between the atoms, as in an electride, count as an atom's unless the density has a maximum there.", "The values leave out spin–orbit coupling."], "values": {"mean_charges_e": {"Pt": 0.48, "Rh": 1.38, "O": -0.93}, "mean_basin_volumes_Å3": {"Pt": 18.4, "Rh": 11.2, "O": 8.9}}, "structure": {"cell": {"a": 3.001, "c": 18.271}, "sites": [["Pt", "3a", 0, 0, 0], ["Rh", "3b", 0, 0, 0.5], ["O", "6c", 0, 0, 0.1092]], "relaxed_in": "r²SCAN", "starting_structure": "a calculated one from the Alexandria database"}, "ground_state": {"method": "r²SCAN", "program": "our DFT code", "energy_above_hull_meV_per_atom": 4, "magnetic_order": "none"}, "run_times": {"this_property": ["Our DFT code, r²SCAN single point with Bader charges (4 atoms, 5,324 k-points): 18 s on 4 vCPUs (AMD EPYC)."]}}